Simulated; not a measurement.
{"formula": "CoPd2F9", "space_group": "C2", "property": "dielectric response", "method": {"name": "PBEsol+U (U = 3.32 eV on Co and 3.5 eV on Pd) perturbation theory, at 0 K, in its magnetic order", "program": "dft", "known_error": "In our tests of PBEsol on magnetic insulators, nearly all with a U, the electronic permittivity was typically 17% above the measured one (17 crystals, whose mean errors ran from 5 to 40%), and the static one typically 15% off, mostly too high, and at worst by about 43% (19, many measured at room temperature), but no tested crystal had a moment on a 4d or 5d metal."}, "notes": ["The indices and the reflectance, at normal incidence, hold well below the gap and above the vibrations, and the polarisability is by Clausius and Mossotti's relation. A single permittivity is a mean over directions, and the single index and the reflectance follow from the mean electronic permittivity. The principal indices are listed lowest first, and the birefringence is their spread.", "Tensors have x along a and y in the plane of a and b, and a Born tensor is that of the atom at its site's listed position, with a row for each direction of the field. An element's sites are numbered in the structure's order.", "The listed frequencies are harmonic, at Γ and transverse, with each degenerate set given once, and a negative one is imaginary. Stability away from Γ wasn't calculated.", "The remaining notes are on the crystal's structure and ground state.", "r²SCAN+U can choose the wrong magnetic order, or give one to a crystal that really has none.", "With a U, an order of the d orbitals can distort a crystal far more than it really does."], "caution": "Some of these results are doubtful; see the notes after them.", "structure": {"cell": {"a": 8.57, "b": 4.865, "c": 7.201, "beta": 90.03}, "sites": [["Co", "2a", 0, 0, 0], ["Pd", "4c", 0.1722, 0.5047, 0.3358], ["F", "2b", 0, 0.6448, 0.5], ["F", "4c", 0.0253, 0.3266, 0.1736], ["F", "4c", 0.1543, 0.8574, 0.8208], ["F", "4c", 0.1619, 0.823, 0.1774], ["F", "4c", 0.171, 0.1743, 0.4986]], "relaxed_in": "r²SCAN+U (U = 2.3 eV on Co)", "starting_structure": "a calculated one, made by putting other elements into a structure from the Materials Project or the Crystallography Open Database and relaxing it with the learned potential PET-OMat"}, "values": {"static_permittivity": null, "electronic_permittivity": 11.5, "ionic_permittivity": null, "refractive_index": 3.4, "principal_refractive_indices": [2.732, 2.895, 4.33], "birefringence": 1.598, "reflectance_below_the_gap": 0.297, "electronic_polarisability_Å3_per_formula_unit": 28.1, "static_permittivity_tensor": null, "electronic_permittivity_tensor": [[14.9, 0, -5.0], [0, 7.46, 0], [-5.0, 0, 12.2]], "born_charges_e": [{"site": "Co", "mean": 3.52, "tensor": [[3.45, 0, -4.08], [0, 2.16, 0], [-0.92, 0, 4.97]]}, {"site": "Pd", "mean": 2.51, "tensor": [[2.95, 0.16, 2.05], [0.97, 2.97, 0.03], [0.4, -0.65, 1.62]]}, {"site": "F1", "mean": 3.35, "tensor": [[6.31, 0, -5.41], [0, -0.31, 0], [-5.09, 0, 4.06]]}, {"site": "F2", "mean": -0.87, "tensor": [[-0.8, 0.02, -0.05], [-0.49, -0.74, -0.36], [-0.73, -0.66, -1.07]]}, {"site": "F3", "mean": -3.1, "tensor": [[-5.18, -0.73, 4.14], [-0.22, -0.59, 0.22], [3.6, 0.67, -3.53]]}, {"site": "F4", "mean": -0.79, "tensor": [[-0.39, -1.37, 1.08], [0.08, -0.83, 0.41], [0.02, 1.17, -1.16]]}, {"site": "F5", "mean": -1.19, "tensor": [[-1.46, 2.52, -2.48], [0.88, -1.74, 1.51], [-0.28, 0.26, -0.37]]}], "infrared_active_frequencies_cm-1": [-385, 92, 93, 120, 123, 157, 168, 170, 177, 196, 198, 204, 214, 215, 228, 230, 244, 264, 264, 282, 287, 323, 333, 360, 362, 398, 484, 488, 501, 511, 544, 556, 564], "permittivity_that_each_adds": null, "other_optical_frequencies_cm-1": [], "highest_polar_longitudinal_frequency_cm-1": 593}, "ground_state": {"method": "r²SCAN+U", "program": "dft", "energy_above_hull_meV_per_atom": 67, "magnetic_order": "ferrimagnetic"}, "notes_on_the_results": {"notes": ["For one entry of the Born tensor of the site F1, PBEsol+U, on its own structure, gives 6.31 e and HSE06 gives 11.19 e. So large a difference is rare in our runs, and either calculation's Born charges may be far off, as may any figure that rests on them.", "In r²SCAN+U the gap is under 0.3 eV, so the crystal was relaxed again in PBEsol+U, with a U of 3.32 eV on Co and 3.5 eV on Pd. These results are for that crystal, and the structure that is given is the one from which it began. The new cell is 0.7% larger, and its gap on the k-mesh is 0.43 eV.", "The least direct gap is only 0.41 eV in PBEsol+U, whose gaps are usually too narrow, so the electronic permittivity and the figures that grow with it may be too large. In our tests r²SCAN's ε∞ was 7% above measurement in GaAs, but 29% in Cu₂O, whose band edge has d states.", "The static permittivity is too unsure to count as a result. A vibration at Γ is imaginary, at 385i cm⁻¹, so in PBEsol+U the crystal would distort, unless zero-point motion or heat holds it. The ions' response holds only at a minimum. Moving the atoms along the vibration at 385i cm⁻¹ would lower the space group to P1. From the electrons and the real vibrations alone, the static permittivity would be 9.81 along b, and from 10.9 to 21.5 in the plane of a and c, with a mean of 14.1. That leaves out a polar vibration that came out imaginary or at zero, so a real crystal's value may be far higher for a field along that vibration's dipole.", "The lowest optical vibration's kinetic energy is 97% F, and the highest one's 81% F and 19% Pd.", "By site, the lowest vibration's kinetic energy is 58% F1 and 31% F3.", "With so narrow a gap the electronic permittivity can be far off.", "The remaining notes are on the crystal's structure and ground state.", "The crystal's relaxation began in space group P321 with 12 atoms in the primitive cell, and didn't keep that symmetry.", "The gap depends on the magnetic order: on the k-points of the final runs in r²SCAN+U, an order with opposed spins at +5.0 meV per Co has a gap about 0.4 eV wider than the given order's.", "The crystal has moments on Pd, which has no U, and in our tests on such compounds so narrow a gap in r²SCAN+U was typically a seventh of HSE06's."]}, "run_times": {"this_property": ["PBEsol+U single point, 12 runs (12 atoms, spin-polarised): from 16 s (36 k-points, light settings) to 39 s (64 k-points) on 4 vCPUs (Intel Xeon), summing to 4.9 min.", "PBEsol+U single point (12 atoms, 288 k-points, spin-polarised): 25 s on 16 vCPUs (Intel Xeon).", "PBEsol+U search for the lowest filling of the orbitals, 2 runs (12 atoms, 18 k-points, spin-polarised, light settings): 19 to 51 s each on 4 vCPUs (Intel Xeon).", "PBEsol+U relaxation, 2 runs (12 atoms, spin-polarised): 15 s (288 k-points, 2 steps) and 17 s (120 k-points, 9 steps) on 16 vCPUs (AMD EPYC).", "PBEsol+U single point with band energies, 3 runs (12 atoms, 288 k-points, spin-polarised): from 13 s (bands at 34 k-points) to 67 s (bands at 218 k-points) on 16 vCPUs (AMD EPYC), summing to 93 s.", "PBEsol+U DFPT Γ-point phonons, permittivity and Born charges with their ground state (12 atoms, 288 k-points, 1,152-point k-mesh for the field's response in a reduced basis, 4,160-point k-mesh for the sum of the electric susceptibility, spin-polarised): 4.2 h on 16 vCPUs (Intel Xeon).", "Together these used 68 vCPU-hours."]}}